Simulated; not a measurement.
{"property": "formation energy and charge levels of a defect in a 2D semiconductor or insulator", "host": "monolayer WSe₂ (2H)", "formula": "WSe2", "defect": "an interstitial of Mo inside the layer", "symbol": "Mo_i", "series": ["Interstitials in monolayer WSe₂, with what is put in changing", "Monolayers with Mo as an interstitial, with the host changing"], "method": "Plane-wave PAW DFT in our DFT code, on a free-standing monolayer that repeats only in its plane, with no symmetry and no vibrations. r²SCAN+rVV10 made 106 rough relaxations in a cell of 48 sites at one k-point, from different sites, remade bonds, random moves and net spins, and from the lowest neutral shapes among 120 relaxations in the learned potential PET-MAD and in another. r²SCAN+rVV10 relaxed the lowest few at each charge in the main cell of 108 sites at Γ, and HSE06, which has no dispersion here, relaxed the lowest few of those, and each charge's shape at the next. r²SCAN+rVV10 also tried HSE06's lowest. rev-vdW-DF2 relaxed only r²SCAN+rVV10's lowest, or failing that HSE06's. Each of these three functionals has its own lattice, which is held. Forces were brought under 0.025 eV/Å. The charges from −2 to +2 were tried. The screened hybrid is a single point on HSE06's structure. It is r²SCAN with a share of exact exchange that follows the sheet's calculated screening, from 6% at short range to 100% at long range. Spin–orbit coupling is only in the values that name it, which are single points with any moment along the normal. Each listed charge's lowest state in the main cell was tested by our DFT code's search for lower electronic states. A charged cell is corrected to a lone defect by our own form of the dielectric-slab correction (after Komsa and others, Phys. Rev. X 4, 031044), with r²SCAN+rVV10's static polarisabilities and the far atoms' potentials.", "lab_check_and_known_error": "This kind missed its lab check for levels, sites and ionisation energies, and passed it for the type of doping. The levels were measured by tunnelling in Mo and W dichalcogenides on substrates, while these sheets are free, and are themselves uncertain by 0.1 to 0.35 eV. With spin–orbit shifts added, HSE06's one-electron levels missed 21 measured depths by 0.30 eV on average (14% of the gap, against a mark of 10%), mostly by being shallower, and ordered 87% of clearly different pairs rightly. Its charge transition levels missed 12 by 0.29 eV (15%), the screened hybrid's by 0.27 (14%), and both ordered only 55% rightly. HSE06 had the measured type of doping in 24 of 26 cases, and the site, shape or spin in 10 of 14, some of them measured on thicker crystals, and two hosts' ionisation energies missed by 3% on average. Before doubtful measurements were set aside those were 25 of 29, 10 of 15 and, for three hosts, 6%. No formation energy was checked against a measurement. In r²SCAN+rVV10, and mostly in Mo and W dichalcogenides, a cell about twice as large moved formation energies and levels by 0.02 eV on average (under 1% of the mean energy or gap), though a shallow carrier's can move by 0.2. In that functional VASP repeated 49 formation energies to 0.02 eV on average (0.7% of their mean size), and 99 levels to under 0.01 eV (0.3% of the gap). In 59 cases from across this kind, a search with three times the starts found an HSE06 state that was over 0.1 eV lower (4% of a typical gap) at 10 of 195 charges, by up to 0.85 eV, though at none in a Mo or W dichalcogenide.", "definitions": "A defect counts as named while its guests stay near their sites and no other atom leaves its own by most of a bond. Other defects of the same atoms, such as swaps, weren't searched in full. Charge transition levels are thermodynamic, between the lowest shapes and spins found at each charge, and include the weakly screened energy of charging a sheet in vacuum. Of the band gaps, only the screened hybrid's and G₀W₀'s have that energy too, so a level just beyond another method's edge (a negative depth) can be inside a free sheet's gap. The screened hybrid's depths can be a few tenths of an eV too large, as its gap is mostly wider than G₀W₀'s and lacks spin–orbit coupling. A substrate or a dielectric would narrow the gap, and make donors and acceptors shallower. A carrier spreads over the cell if its mean weight on the outer half of the atoms is over 60% of that on all. A charge that is only such a carrier isn't counted, and a method that doesn't hold a charge has no value for its levels. A defect that is positive at mid-gap acts as a donor, and one that is negative as an acceptor, while a neutral one may still be a deep trap. There two charges are given where a level lies within 0.1 eV, and a neutral defect's spread carrier counts as given up. The screening length is 2π times the in-plane polarisability. One-electron levels are Kohn–Sham eigenvalues above that method's valence band, aligned by the far atoms with no charge correction. They're among the ten bands on either side of the last filled one, less those that spread over the cell. Without spin or spin–orbit coupling each holds two electrons. HSE06's solid reservoirs have r²SCAN+rVV10's cells, which are scaled to its own minimum unless they hold layers, chains or molecules. In a limit that is rich in one of the host's elements, the monolayer sets the other's, and no further compound is considered. A method in which the monolayer is unstable against its elements has no such limits. Heights count from the bent sheet, and nearest atoms are in Å from the defect's middle, with z along the normal. Moments are Hirshfeld's. A small v is a vacancy.", "notes": ["In HSE06 and r²SCAN+rVV10 neutral Mo_i is metastable, since the same atoms are lower as another defect, which is described at the end. No barrier between them was calculated, and no other neutral value is of that form.", "In HSE06 the level to the charge -2 lies well inside the conduction band, and isn't listed.", "In the screened hybrid the charge +2 is stable over less than 0.15 eV, which is within the method's error."], "host_values": {"lattice_constants_Å": {"HSE06": [3.287], "r²SCAN+rVV10": [3.299], "rev-vdW-DF2": [3.304]}, "bonds_in_HSE06_Å": {"W–Se": [2.52]}, "band_gap_eV": {"HSE06": 2.08, "screened hybrid": 2.58, "r²SCAN+rVV10": 1.7, "rev-vdW-DF2": 1.6, "r²SCAN+rVV10 with spin–orbit coupling": 1.41, "G₀W₀ from r²SCAN, on HSE06's structure": 2.35}, "valence_band_from_the_vacuum_eV": {"HSE06": -5.47, "screened hybrid": -5.77, "r²SCAN+rVV10": -5.34, "rev-vdW-DF2": -5.31, "r²SCAN+rVV10 with spin–orbit coupling": -5.09}, "static_screening_length_in_r²SCAN+rVV10_Å": 44.1, "formation_energy_eV_per_formula_unit": {"HSE06": -1.94, "r²SCAN+rVV10": -1.62, "rev-vdW-DF2": -1.48}}, "formation_energy_when_neutral_eV": {"caution": "Some of these results are doubtful; see the notes after them.", "from bcc Mo": {"HSE06": 5.13, "r²SCAN+rVV10": 5.16, "rev-vdW-DF2": 5.11}, "notes_on_the_results": {"caution": ["At the charge 0 the same atoms were 1.4 eV lower as another defect, in HSE06, which isn't counted."]}}, "energy_released_as_the_free_neutral_atom_joins_the_sheet_eV": {"HSE06": 0.13, "r²SCAN+rVV10": 0.83, "rev-vdW-DF2": 1.65}, "charge_with_the_Fermi_level_at_mid_gap": {"HSE06": "0", "screened hybrid": "0", "r²SCAN+rVV10": "0", "rev-vdW-DF2": "0"}, "charges_stable_within_the_gap": {"HSE06": [1, 0, -1], "screened hybrid": [2, 1, 0, -1]}, "charge_transition_levels": [{"transition": "(+2/+1)", "from_the_vacuum_eV": {"HSE06": -5.67, "screened hybrid": -5.65, "r²SCAN+rVV10": -5.67, "rev-vdW-DF2": -5.61, "r²SCAN+rVV10 with spin–orbit coupling": -5.7}, "above_the_valence_band_eV": {"HSE06": -0.19, "screened hybrid": 0.11, "r²SCAN+rVV10": -0.33, "rev-vdW-DF2": -0.29, "r²SCAN+rVV10 with spin–orbit coupling": -0.61}, "below_the_conduction_band_eV": {"HSE06": 2.27, "screened hybrid": 2.46, "r²SCAN+rVV10": 2.03, "rev-vdW-DF2": 1.89, "r²SCAN+rVV10 with spin–orbit coupling": 2.03}}, {"transition": "(+1/0)", "caution": "Some of these results are doubtful; see the notes after them.", "from_the_vacuum_eV": {"HSE06": -4.93, "screened hybrid": -4.94, "r²SCAN+rVV10": -4.96, "rev-vdW-DF2": -5.04, "r²SCAN+rVV10 with spin–orbit coupling": -4.94}, "above_the_valence_band_eV": {"HSE06": 0.55, "screened hybrid": 0.83, "r²SCAN+rVV10": 0.39, "rev-vdW-DF2": 0.27, "r²SCAN+rVV10 with spin–orbit coupling": 0.15}, "below_the_conduction_band_eV": {"HSE06": 1.53, "screened hybrid": 1.75, "r²SCAN+rVV10": 1.31, "rev-vdW-DF2": 1.33, "r²SCAN+rVV10 with spin–orbit coupling": 1.26}, "notes_on_the_results": {"caution": ["At the charge 0 the same atoms were 1.4 eV lower as another defect, in HSE06, which isn't counted."]}}, {"transition": "(0/-1)", "caution": "Some of these results are doubtful; see the notes after them.", "from_the_vacuum_eV": {"HSE06": -3.65, "screened hybrid": -3.66, "r²SCAN+rVV10": -3.7, "rev-vdW-DF2": -3.75, "r²SCAN+rVV10 with spin–orbit coupling": -3.7}, "above_the_valence_band_eV": {"HSE06": 1.83, "screened hybrid": 2.11, "r²SCAN+rVV10": 1.65, "rev-vdW-DF2": 1.56, "r²SCAN+rVV10 with spin–orbit coupling": 1.39}, "below_the_conduction_band_eV": {"HSE06": 0.25, "screened hybrid": 0.47, "r²SCAN+rVV10": 0.06, "rev-vdW-DF2": 0.04, "r²SCAN+rVV10 with spin–orbit coupling": 0.02}, "notes_on_the_results": {"caution": ["At the charge 0 the same atoms were 1.4 eV lower as another defect, in HSE06, which isn't counted."]}}], "agreement_of_the_methods": "HSE06, r²SCAN+rVV10 and rev-vdW-DF2 agree on the sign of the formation energy from the elements, and span 0.05 eV, or 1% of the largest. HSE06, screened hybrid, r²SCAN+rVV10 and rev-vdW-DF2 agree on its charge at mid-gap. From the vacuum, the 4 functionals' (+2/+1) levels span 0.06 eV, or 3% of HSE06's gap. From the vacuum, the 4 functionals' (+1/0) levels span 0.11 eV, or 5% of HSE06's gap. From the vacuum, the 4 functionals' (0/-1) levels span 0.10 eV, or 5% of HSE06's gap.", "states": [{"charge": 2, "method": "HSE06", "net_spin_μB": 0, "structure": "One Mo lies in the sheet's middle plane, in a hollow, with 3 W at 2.42 Å and 6 Se at 2.54 Å. Of the host's atoms, these have drawn together: W–W from 3.29 to 2.91 Å (×6).", "Bader_charges_e": ["Mo +0.76"], "one_electron_levels_in_the_gap_eV": {"HSE06": ["1.35: empty, 54% on W, 33% on Se, 13% on Mo", "1.56 (×2): empty, 60% on W, 28% on Se, 12% on Mo", "1.79 (×2): empty, 69% on W, 30% on Se"], "r²SCAN+rVV10 with spin–orbit coupling": ["0.81 (×2): empty", "0.86 (×2): empty", "0.94 (×2): empty", "1.17 (×4): empty"]}, "charge_correction_eV": 2.98, "nearest_atoms": ["Mo 0.00 0.00 0.00", "W 2.09 -1.21 0.00", "W -2.09 -1.21 0.00", "W 0.00 2.42 0.00", "Se 0.00 -1.94 1.64", "Se 0.00 -1.94 -1.63", "Se 1.68 0.97 1.64", "Se 1.68 0.97 -1.63", "Se -1.68 0.97 1.64", "Se -1.68 0.97 -1.63", "W 0.00 -3.87 0.00", "W -3.35 1.94 0.00", "W 3.36 1.94 0.00"], "next_states_found": [{"higher_by_eV": {"HSE06": 0.12}, "net_spin_μB": 0, "structure": "One W lies in the sheet's middle plane, in a hollow, with 1 Mo at 2.41 Å, 4 W at 2.44 (×2) and 3.86 (×2) Å and 6 Se at 2.54 Å. One Mo lies 0.54 Å sideways from a site of W, with 6 Se at 2.41 (×2) and 2.78 (×4) Å and 5 W at 2.41, 2.90 (×2) and 3.40 (×2) Å. Of the host's atoms, these have drawn together: W–W from 3.29 to 2.90 Å and W–W from 3.29 to 2.91 Å (×3)."}, {"higher_by_eV": {"HSE06": 0.34}, "net_spin_μB": 0, "structure": "One W lies in the sheet's middle plane, in a hollow, with 6 Se at 2.50 (×2), 2.57 (×2) and 2.67 (×2) Å, 4 W at 2.53, 2.55, 3.64 and 3.88 Å and 1 Mo at 2.71 Å. One Mo lies in the sheet's middle plane, in a hollow, with 6 Se at 2.51 (×2), 2.57 (×2) and 2.65 (×2) Å and 4 W at 2.51, 2.53, 2.71 and 3.64 Å. A site of W is empty, and around it Se–Se is 3.38 (×2), 3.40, 3.66 (×4) and 3.76 (×2) Å, against 3.29 and 3.32 Å in the perfect sheet."}]}, {"charge": 1, "method": "HSE06", "net_spin_μB": 1, "structure": "One W lies in the sheet's middle plane, in a hollow, with 6 Se at 2.50 (×2), 2.57 (×2) and 2.67 (×2) Å, 4 W at 2.54 (×2), 3.72 and 3.87 Å and 1 Mo at 2.66 Å. One Mo lies in the sheet's middle plane, in a hollow, with 6 Se at 2.50 (×2), 2.57 (×2) and 2.65 (×2) Å and 4 W at 2.52 (×2), 2.66 and 3.74 Å. A site of W is empty, and around it Se–Se is 3.31, 3.33, 3.40, 3.58 (×2) and 3.67 (×4) Å, against 3.29 and 3.32 Å in the perfect sheet.", "largest_moments_μB": ["W 0.39", "W 0.36"], "Bader_charges_e": ["W +0.97", "Mo +0.80"], "one_electron_levels_in_the_gap_eV": {"HSE06": ["0.11: up, filled, 59% on W, 30% on Se, 11% on Mo", "0.19: up, filled, 57% on W, 33% on Se, 10% on Mo", "1.51: up, empty, 60% on W, 33% on Se, 7% on Mo", "1.73: up, empty, 71% on W, 25% on Se", "1.88: up, empty, 45% on W, 35% on Se, 20% on Mo", "0.18: down, filled, 51% on W, 30% on Se, 18% on Mo", "1.18: down, empty, 64% on W, 32% on Se", "1.57: down, empty, 58% on W, 33% on Se, 9% on Mo", "1.77: down, empty, 73% on W, 24% on Se", "1.89: down, empty, 46% on W, 35% on Se, 20% on Mo"], "r²SCAN+rVV10 with spin–orbit coupling": ["0.05 (×2): filled", "0.57: empty", "0.97: empty", "1.01: empty", "1.13 (×2): empty", "1.18 (×2): empty", "1.39 (×2): empty"]}, "charge_correction_eV": 0.75, "nearest_atoms": ["W -1.33 0.25 0.00", "Mo 1.33 0.27 0.00", "Se -1.80 -1.56 1.67", "Se -1.80 -1.56 -1.67", "Se 1.78 -1.56 1.65", "Se 1.78 -1.56 -1.65", "W 3.61 -0.80 0.00", "W 1.61 2.77 0.00", "W -3.63 -0.80 0.00", "W -1.62 2.77 0.00", "Se 0.00 1.65 1.70", "Se 0.00 1.65 -1.70", "Se 3.18 1.32 1.58", "Se 3.18 1.32 -1.58", "Se -3.20 1.32 1.58", "Se -3.20 1.32 -1.58", "W -1.72 -3.45 0.00", "W 1.70 -3.46 0.00"], "next_states_found": [{"higher_by_eV": {"HSE06": 0.16}, "net_spin_μB": 1, "structure": "One W lies in the sheet's middle plane, in a hollow, with 1 Mo at 2.42 Å, 4 W at 2.46 (×2) and 3.82 (×2) Å and 6 Se at 2.52 (×4) and 2.58 (×2) Å. One Mo lies 0.63 Å sideways from a site of W, with 6 Se at 2.39 (×2) and 2.90 (×4) Å and 5 W at 2.42, 2.86 (×2) and 3.41 (×2) Å. Of the host's atoms, these have drawn together: W–W from 3.29 to 2.92 Å (×2)."}, {"higher_by_eV": {"HSE06": 0.42}, "net_spin_μB": 1, "structure": "One Mo lies in the sheet's middle plane, in a hollow, with 3 W at 2.42 Å and 6 Se at 2.53 Å. Of the host's atoms, these have drawn together: W–W from 3.29 to 2.91 Å (×6)."}]}, {"charge": 0, "method": "HSE06", "net_spin_μB": 0, "structure": "One W lies in the sheet's middle plane, in a hollow, with 6 Se at 2.49 (×2), 2.57 (×2) and 2.68 (×2) Å, 4 W at 2.54 (×2), 3.75 and 3.87 Å and 1 Mo at 2.63 Å. One Mo lies in the sheet's middle plane, in a hollow, with 6 Se at 2.49 (×2), 2.57 (×2) and 2.65 (×2) Å and 4 W at 2.51 (×2), 2.63 and 3.78 Å. A site of W is empty, and around it Se–Se is 3.27, 3.30, 3.39, 3.46 (×2) and 3.67 (×4) Å, against 3.29 and 3.32 Å in the perfect sheet.", "Bader_charges_e": ["W +0.98", "Mo +0.81"], "one_electron_levels_in_the_gap_eV": {"HSE06": ["0.21: filled, 52% on W, 30% on Se, 18% on Mo", "0.56: filled, 64% on W, 32% on Se", "1.65: empty, 57% on W, 34% on Se, 9% on Mo", "1.78: empty, 72% on W, 25% on Se", "1.96: empty, 46% on W, 36% on Se, 18% on Mo"], "r²SCAN+rVV10 with spin–orbit coupling": ["0.09 (×2): filled", "0.38 (×2): filled", "1.08 (×2): empty", "1.17 (×2): empty", "1.25 (×2): empty"]}, "nearest_atoms": ["W -1.31 0.25 0.00", "Mo 1.32 0.28 0.00", "Se -1.74 -1.56 1.65", "Se -1.74 -1.56 -1.65", "Se 1.71 -1.56 1.63", "Se 1.72 -1.56 -1.63", "W 3.58 -0.81 0.00", "W 1.62 2.78 0.00", "W -3.61 -0.82 0.00", "W -1.64 2.77 0.00", "Se 0.00 1.68 1.69", "Se 0.00 1.68 -1.69", "Se 3.18 1.31 1.58", "Se 3.18 1.31 -1.58", "Se -3.20 1.30 1.58", "Se -3.20 1.30 -1.58", "W -1.65 -3.49 0.00", "W 1.62 -3.49 0.00"]}, {"charge": -1, "method": "HSE06", "net_spin_μB": 1, "structure": "One W lies in the sheet's middle plane, in a hollow, with 6 Se at 2.49 (×2), 2.57 (×2) and 2.68 (×2) Å, 4 W at 2.54 (×2), 3.76 and 3.88 Å and 1 Mo at 2.62 Å. One Mo lies in the sheet's middle plane, in a hollow, with 6 Se at 2.49 (×2), 2.56 (×2) and 2.63 (×2) Å and 3 W at 2.54 (×2) and 2.62 Å. A site of W is empty, and around it Se–Se is 3.24, 3.29, 3.36, 3.46 (×2) and 3.70 (×4) Å, against 3.29 and 3.32 Å in the perfect sheet.", "largest_moments_μB": ["W 0.39", "Mo 0.18", "W 0.06", "W 0.05"], "Bader_charges_e": ["W +0.97", "Mo +0.80"], "one_electron_levels_in_the_gap_eV": {"HSE06": ["0.29: up, filled, 52% on W, 30% on Se, 18% on Mo", "0.62: up, filled, 63% on W, 32% on Se", "1.29: up, filled, 60% on W, 29% on Se, 11% on Mo", "1.73: up, empty, 71% on W, 28% on Se", "2.07: up, empty, 49% on W, 35% on Se, 15% on Mo", "0.32: down, filled, 52% on W, 29% on Se, 19% on Mo", "0.63: down, filled, 63% on W, 32% on Se", "1.74: down, empty, 64% on W, 32% on Se", "1.97: down, empty, 66% on W, 27% on Se, 7% on Mo"], "r²SCAN+rVV10 with spin–orbit coupling": ["0.19 (×2): filled", "0.46 (×2): filled", "1.03: filled", "1.18 (×2): empty", "1.30: empty", "1.37 (×2): empty"]}, "charge_correction_eV": 0.72, "nearest_atoms": ["W -1.31 0.25 0.00", "Mo 1.32 0.27 0.00", "Se -1.73 -1.56 1.65", "Se -1.73 -1.56 -1.65", "Se 1.73 -1.58 1.62", "Se 1.73 -1.58 -1.62", "W 3.61 -0.82 0.00", "W -3.60 -0.82 0.00", "W 1.64 2.79 0.00", "W -1.64 2.78 0.00", "Se 0.00 1.69 1.68", "Se 0.00 1.69 -1.68", "Se 3.17 1.29 1.58", "Se 3.17 1.29 -1.58", "Se -3.20 1.30 1.58", "Se -3.20 1.30 -1.58", "W -1.65 -3.49 0.00", "W 1.64 -3.51 0.00"], "next_states_found": [{"higher_by_eV": {"HSE06": 0.51}, "net_spin_μB": 1, "structure": "One W lies 1.38 Å along the normal and 1.04 Å sideways from a site of W, with 1 Mo at 2.27 Å, 4 Se at 2.40 (×2), 2.68 and 2.77 Å and 4 W at 2.86 (×2) and 3.80 (×2) Å. From it, that site's other neighbours are 3 Se at 3.53 (×2) and 4.71 Å. One Mo lies 0.45 Å along the normal and 0.22 Å sideways from a site of W, with 7 W at 2.27, 3.09 (×2), 3.43 (×2) and 3.67 (×2) Å and 4 Se at 2.47 (×2) and 2.50 (×2) Å. The sheet bends by 0.2 Å across the cell."}]}], "lowest_neutral_shapes_of_the_search": [{"method": "r²SCAN+rVV10, roughly, in the small cell", "above_the_lowest_eV": 0.0, "net_spin_μB": 0, "structure": "One W lies in the sheet's middle plane, in a hollow, with 6 Se at 2.48 (×2), 2.58 (×2) and 2.71 (×2) Å, 4 W at 2.52 (×2), 3.72 and 3.85 Å and 1 Mo at 2.61 Å. One Mo lies in the sheet's middle plane, in a hollow, with 6 Se at 2.49 (×2), 2.58 (×2) and 2.68 (×2) Å and 4 W at 2.50, 2.52, 2.61 and 3.74 Å. A site of W is empty, and around it Se–Se is 3.32, 3.34, 3.38 (×2), 3.43 and 3.64 (×4) Å, against 3.30 and 3.33 Å in the perfect sheet. Of the host's atoms, these have drawn together: W–W from 3.30 to 2.93 Å and W–W from 3.30 to 2.94 Å."}, {"method": "r²SCAN+rVV10, roughly, in the small cell", "above_the_lowest_eV": 0.14, "net_spin_μB": 0, "structure": "One Mo lies 1.21 Å from the sheet's middle plane, in line with a site of W along the normal, with 7 W at 2.21 and 3.51 (×6) Å and 3 Se at 2.40 Å. Of the host's atoms, these have drawn apart: Se–W from 2.53 to 3.75 Å (×2) and Se–W from 2.53 to 3.76 Å."}, {"method": "r²SCAN+rVV10, roughly, in the small cell", "above_the_lowest_eV": 0.48, "net_spin_μB": 0, "structure": "One W lies 0.19 Å from the sheet's middle plane, in a hollow, with 1 Mo at 2.31 Å, 4 W at 2.47, 2.51, 3.66 and 3.86 Å and 6 Se at 2.50 (×2), 2.52, 2.64, 2.69 and 2.78 Å. One Mo lies 0.31 Å along the normal and 0.67 Å sideways from a site of W, with 5 W at 2.31, 2.76, 3.04, 3.08 and 3.78 Å and 5 Se at 2.42 (×2), 2.56, 2.85 and 2.90 Å. From it, that site's other neighbours are 1 Se at 3.60 Å. Of the host's atoms, these have drawn together: W–W from 3.30 to 2.90 Å and W–W from 3.30 to 2.93 Å."}, {"method": "r²SCAN+rVV10, roughly, in the small cell", "above_the_lowest_eV": 0.51, "net_spin_μB": 2, "structure": "One W lies in the sheet's middle plane, in a hollow, with 1 Mo at 2.42 Å, 4 W at 2.46 (×2) and 3.82 (×2) Å and 6 Se at 2.51, 2.53 (×3) and 2.58 (×2) Å. One Mo lies 0.08 Å along the normal and 0.62 Å sideways from a site of W, with 6 Se at 2.40 (×2), 2.74, 2.86, 2.88 and 3.07 Å and 5 W at 2.42, 2.78, 2.88, 3.29 and 3.53 Å. Of the host's atoms, these have drawn together: W–W from 3.30 to 2.84 Å, W–W from 3.30 to 2.85 Å, W–W from 3.30 to 2.87 Å and W–W from 3.30 to 2.91 Å."}], "the_same_neutral_atoms_as_another_defect": {"lower_by_eV": {"HSE06": 1.38, "r²SCAN+rVV10": 1.49}, "method": "HSE06", "net_spin_μB": 0, "structure": "One W lies 0.13 Å outwards and 0.71 Å sideways from a site of Se, with 4 Se at 2.27, 2.62 (×2) and 3.35 Å, 1 Mo at 2.57 Å and 3 W at 2.59, 2.98 and 3.53 Å. One Se lies 2.14 Å outwards and 0.34 Å sideways from a site of Se, with 1 W at 2.27 Å. One Mo lies 0.12 Å along the normal and 0.09 Å sideways from a site of W, with 5 Se at 2.49, 2.53 (×3) and 2.60 Å and 7 W at 2.57, 3.20 (×3), 3.26, 3.30 and 3.46 Å. Those two sites are 2.52 Å apart."}, "run_times": ["r²SCAN+rVV10 single point in our DFT code (48 atoms): 18 s on 4 vCPUs (AMD EPYC).", "r²SCAN+rVV10 rough relaxations of the search, up to eight in turn, in our DFT code, 19 runs (49 atoms): 50 to 5,258 s each on 4 vCPUs (AMD EPYC, Intel Xeon).", "relaxations with a learned potential, and not DFT (49 atoms): 9 s on one shared H100.", "relaxations with the learned potential PET-MAD, and not DFT (49 atoms): 112 s on 16 vCPUs (AMD EPYC).", "r²SCAN+rVV10 single point in our DFT code, 7 runs (108 to 109 atoms): 36 to 342 s each on 16 vCPUs (AMD EPYC, AMD EPYC 9755, Intel Xeon).", "r²SCAN+rVV10 relaxation in our DFT code, 17 runs (109 atoms): 62 to 640 s each on 16 vCPUs (AMD EPYC, Intel Xeon).", "HSE06 single point in our DFT code (108 atoms): 14 s on one H200.", "HSE06 relaxation in our DFT code, 14 runs (109 atoms): 13 to 38 s each on one H100.", "r²SCAN+rVV10 search for a lower electronic state in our DFT code, 8 runs (109 atoms): 289 to 2,523 s each on 16 vCPUs (AMD EPYC, Intel Xeon).", "HSE06 search for a lower electronic state in our DFT code, 7 runs (109 atoms): 43 to 93 s each on one H100.", "screened hybrid single point in our DFT code (108 atoms): 24 s on one H100.", "screened hybrid single point with a search for a lower electronic state in our DFT code, 5 runs (109 atoms): 44 to 169 s each on one H100.", "rev-vdW-DF2 single point in our DFT code (108 atoms): 27 s on 16 vCPUs (AMD EPYC).", "rev-vdW-DF2 relaxation with a search for a lower electronic state in our DFT code, 5 runs (109 atoms): 116 to 370 s each on 16 vCPUs (AMD EPYC, Intel Xeon).", "r²SCAN+rVV10 spin–orbit single point in our DFT code (108 atoms): 14 s on one H100.", "r²SCAN+rVV10 spin–orbit single point with a search for a lower electronic state in our DFT code, 5 runs (109 atoms): 22 to 60 s each on one H100."]}